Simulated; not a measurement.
{"formula": "BaAgScS3", "space_group": "P2_1/m", "property": "elastic stiffness", "method": {"name": "r²SCAN, from the stresses under strains of about 1% with the atoms relaxed, at 0 K", "program": "dft", "known_error": "In our tests of r²SCAN on semiconductors and insulators without moments, the bulk modulus was typically 6% from the measured one (167 crystals), and the shear modulus 4%, mostly too high (57)."}, "notes": ["The constants are the independent ones, in Voigt's notation, with x along a and y in the plane of a and b.", "The first three moduli are a polycrystal's, as Hill's means of Reuss's and Voigt's bounds, and they give the sound speeds and the Debye temperature. The hydrostatic bulk modulus is a single crystal's, in the limit of zero pressure. The minimum conductivity is Cahill's estimate of what vibrations alone would carry in the same solid fully disordered, at high temperature, and isn't the crystal's.", "An elastically stable crystal can still have unstable vibrations.", "The remaining notes are on the crystal's structure and ground state.", "r²SCAN puts Cu's and Ag's filled d levels too high, so such a compound's gap is typically 0.6 to 1.1 eV too narrow, and can close."], "structure": {"cell": {"a": 8.046, "b": 4.003, "c": 9.129, "beta": 107.89}, "sites": [["Ag", "2e", 0.0951, 0.25, 0.0954], ["Ba", "2e", 0.2246, 0.25, 0.756], ["Sc", "2e", 0.6778, 0.25, 0.6514], ["S", "2e", 0.111, 0.25, 0.3723], ["S", "2e", 0.542, 0.25, 0.3586], ["S", "2e", 0.731, 0.25, 0.9525]], "relaxed_in": "r²SCAN", "starting_structure": "a calculated one from the Open Quantum Materials Database"}, "values": {"bulk_modulus_GPa": 55.0, "shear_modulus_GPa": 28.2, "young_modulus_GPa": 72.2, "poisson_ratio": 0.28, "elastically_stable": true, "elastic_constants_GPa": {"C11": 67.4, "C12": 33.9, "C13": 43.4, "C22": 113, "C23": 39.3, "C33": 101, "C44": 34.2, "C55": 25.3, "C66": 40.5, "C15": -12.8, "C25": 1.7, "C35": 4.4, "C46": 1.0}, "density_g_per_cm3": 4.59, "hydrostatic_bulk_modulus_GPa": 52.7, "bulk_modulus_bounds_GPa": [52.7, 57.2], "shear_modulus_bounds_GPa": [25.3, 31.0], "universal_anisotropy_index": 1.2, "bulk_over_shear_modulus": 1.95, "young_moduli_along_x_y_z_GPa": [37.2, 90.9, 64.1], "linear_compressibilities_along_x_y_z_per_TPa": [11.8, 4.18, 2.99], "longitudinal_sound_speed_km_per_s": 4.49, "transverse_sound_speed_km_per_s": 2.48, "mean_sound_speed_km_per_s": 2.76, "debye_temperature_K": 288, "minimum_lattice_thermal_conductivity_W_per_m_K": 0.64}, "ground_state": {"method": "r²SCAN", "program": "dft", "energy_above_hull_meV_per_atom": 25, "magnetic_order": "none"}, "run_times": {"this_property": ["r²SCAN relaxation in a fixed cell for the elastic constants, 9 runs (12 atoms, 72 k-points): from 12 s to 17 s (both of those: 5 steps) on 16 vCPUs (AMD EPYC), summing to 2.2 min."]}}